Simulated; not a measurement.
{"material": "ScIr on AlN(10-10)", "family": "contacts to nitride semiconductors", "design": {"semiconductor": "AlN", "face": "(10-10)", "contact": "ScIr"}, "name": "ScIr on AlN(10-10)", "semiconductor": "AlN", "semiconductor_face": "(10-10)", "contact": "ScIr", "contact_structure": "relaxed from COD 1537629", "contact_space_group": "Pm-3m", "spin": "none, so any magnetic order is left out", "terminating_element": null, "segregated_element": null, "method": "Periodic cells of alternating semiconductor and contact, each with two interfaces and its own orientation of the contact, which takes the strain. The learned potential PET-MAD chose each cell's endings and arrangement. Our DFT code then relaxed all but the semiconductor's middle in r²SCAN (PAW, 480 eV). A barrier joins r²SCAN's Fermi level to the bulk's HSE06 band edges through the electrostatic potential in that middle, with spin–orbit coupling in the valence edge. It and the interface energy are means of the cell's two interfaces. The interface energy is against the bulk semiconductor and the strained contact, whose strain energy is the learned potential's, at the chemical potentials given, which are in the middle of any range that is left free, and against the pure element for any added atoms. That with no reservoir has each cell at the potentials that favour it least, of those that the two crystals allow. A relaxation has settled once its forces are under 0.12 eV/Å and the next step promises under 0.03 eV, or once they are under 0.35 eV/Å and two steps have gained under 0.03 eV.", "check_against_measurements": {"summary": "This method failed its comparison with measurements on such contacts. Against published electron barriers of 13 contacts on GaN and AlN, it was 1.16 eV off (root mean square), though studies of n-type and p-type layers differ by more than that among themselves. Within one study, the difference between two contacts was 1.00 eV off, which is worse than the 0.42 eV of predicting none. AlGaN₂, BN, most compounds and interface energies are unchecked. That comparison came before the search was made to favour stoichiometric faces, and a rerun of most of its cases was still worse than predicting none. The calculated gaps of GaN and AlN are 3.15 and 5.61 eV, against a measured 3.43 (Liu et al., MRS Proceedings) and 6.02 (Physical Review B 82, 075208, 2010). So these values are this method's, and aren't known to be a real contact's.", "properties": {}}, "notes": ["with one cell, the barrier is that of the arrangement found, and another search could give a different one", "every interface is clean and at 0 K; the search lets the outer 3 to 4 Å of each crystal mix, which for a reactive metal can take up most or all of the contact, as that may be only 11 Å thick", "the search is short and can miss the lowest arrangement, and the barriers have no image lowering or band bending", "the k-mesh is shifted to leave out the zone's centre, so states at a band's very edge aren't sampled; a negative barrier means that the Fermi level lies in the band, and its size is rough", "VASP supplied the band edges' small steps from the k-mesh to the true extrema, and the spin–orbit shift", "in choosing the cells, any more or less N than a stoichiometric face has was priced at whichever end of the semiconductor's range of chemical potentials favours it least"], "electron_barrier_eV": 2.13, "hole_barrier_eV": 3.47, "hse06_band_gap_eV": 5.61, "interface_energy_J_per_m2": 1.64, "interface_energy_with_no_reservoir_J_per_m2": 2.65, "values_are": "means over the cells", "cells_without_a_result": 0, "barrier_standard_error_eV": 0.27, "barrier_standard_error_is": "from the 0.27 eV by which such a contact's cells usually scatter", "chemical_potentials_against_the_elements_eV": {"Al": -1.63, "N": -1.63, "Sc": -1.14, "Ir": -1.14}, "cells": [{"contact_face": "(100)", "contact_strains_percent": [3.2, -3.3], "area_angstrom2": 61.8, "formula": "Al70Ir25N72Sc29", "electron_barrier_eV": 2.13, "hole_barrier_eV": 3.47, "interface_energy_J_per_m2": 1.64, "k_mesh": [4, 4, 1], "largest_force_eV_per_angstrom": 0.108, "relaxation_settled": true, "thickest_mixed_layer_angstrom": 0.0, "contact_atoms": 54, "contact_atoms_over_3.6_angstrom_from_the_semiconductors": 34, "structure_from_the_learned_potential": {"lattice_angstrom": [[6.212, 0.0, 0.0], [0.0, 9.947, 0.0], [1.546, -3.907, 38.872]], "species": ["Sc", "Sc", "Sc", "Sc", "Sc", "Sc", "Ir", "Ir", "Ir", "Ir", "Ir", "Ir", "Sc", "Sc", "Sc", "Sc", "Sc", "Sc", "N", "N", "Al", "Al", "N", "N", "N", "N", "N", "N", "Al", "Al", "Al", "Al", "Al", "Al", "Al", "Al", "N", "N", "N", "N", "N", "N", "N", "N", "Al", "Al", "Al", "Al", "Al", "N", "Al", "N", "Al", "N", "Al", "N", "Al", "N", "Al", "N", "Al", "N", "Al", "N", "Al", "N", "Al", "N", "Al", "N", "Al", "N", "Al", "N", "Al", "N", "Al", "N", "Al", "N", "Al", "N", "Al", "N", "Al", "N", "Al", "N", "Al", "N", "Al", "N", "Al", "N", "Al", "N", "Al", "N", "Al", "N", "Al", "N", "Al", "N", "Al", "N", "Al", "N", "Al", "N", "Al", "N", "Al", "N", "Al", "N", "Al", "N", "Al", "N", "Al", "N", "Al", "N", "Al", "N", "Al", "N", "Al", "Al", "Al", "Al", "N", "N", "N", "N", "Al", "N", "N", "N", "Al", "Al", "Al", "N", "N", "Al", "Al", "Al", "N", "Al", "N", "N", "N", "N", "Al", "Al", "Al", "Al", "N", "N", "Sc", "Sc", "Sc", "Sc", "Ir", "Sc", "Ir", "Ir", "Ir", "Ir", "Ir", "Ir", "Sc", "Sc", "Sc", "Sc", "Sc", "Sc", "Ir", "Ir", "Ir", "Ir", "Ir", "Ir", "Sc", "Sc", "Sc", "Sc", "Sc", "Sc", "Ir", "Ir", "Ir", "Ir", "Ir", "Ir"], "cartesian_positions_angstrom": [[4.665, 0.124, -16.124], [1.559, 0.125, -16.125], [1.56, 6.754, -15.982], [4.666, 6.754, -15.976], [1.559, 3.429, -15.956], [4.665, 3.428, -15.957], [3.108, 8.576, -14.53], [0.004, 8.576, -14.53], [3.109, 1.559, -14.44], [0.003, 1.559, -14.44], [3.108, 5.144, -14.112], [0.003, 5.144, -14.112], [1.56, 3.095, -12.935], [4.666, 3.095, -12.935], [1.557, 7.169, -12.896], [4.663, 7.169, -12.895], [-0.0, 9.993, -11.701], [3.106, 9.993, -11.701], [3.105, 7.855, -11.288], [6.21, 7.855, -11.288], [3.105, 5.005, -11.268], [-0.001, 5.005, -11.268], [3.104, 3.076, -11.222], [6.21, 3.076, -11.222], [1.551, 0.585, -10.422], [4.657, 0.585, -10.422], [1.552, 5.56, -10.351], [4.657, 5.559, -10.351], [1.552, 2.458, -10.241], [4.657, 2.458, -10.241], [4.658, 7.47, -10.226], [1.552, 7.47, -10.226], [1.552, 9.967, -8.578], [4.658, 9.967, -8.578], [1.552, 4.972, -8.515], [4.658, 4.972, -8.515], [1.552, 3.077, -8.501], [4.658, 3.077, -8.501], [4.658, 8.068, -8.497], [1.552, 8.068, -8.497], [3.105, 0.595, -7.66], [-0.001, 0.595, -7.66], [-0.001, 5.575, -7.642], [3.105, 5.576, -7.642], [6.211, 2.485, -7.595], [6.211, 7.476, -7.592], [3.105, 7.476, -7.593], [3.105, 2.485, -7.595], [3.106, 0.017, -5.833], [3.106, 8.064, -5.83], [3.106, 4.987, -5.821], [3.106, 3.089, -5.833], [6.212, 0.017, -5.833], [6.212, 8.064, -5.83], [6.212, 4.987, -5.821], [6.212, 3.089, -5.833], [1.553, 7.475, -4.931], [1.553, 5.576, -4.931], [1.553, 2.501, -4.931], [1.553, 0.602, -4.931], [4.659, 7.475, -4.931], [4.659, 5.576, -4.931], [4.659, 2.501, -4.931], [4.659, 0.602, -4.931], [4.659, 0.014, -3.138], [4.659, 8.062, -3.138], [4.659, 4.988, -3.138], [4.659, 3.089, -3.138], [1.553, 0.014, -3.138], [1.553, 8.062, -3.138], [1.553, 4.988, -3.138], [1.553, 3.089, -3.138], [3.106, 7.475, -2.242], [3.106, 5.576, -2.242], [3.106, 2.501, -2.242], [3.106, 0.602, -2.242], [6.212, 7.475, -2.242], [6.212, 5.576, -2.242], [6.212, 2.501, -2.242], [6.212, 0.602, -2.242], [6.212, 0.014, -0.448], [6.212, 8.062, -0.448], [6.212, 4.988, -0.448], [6.212, 3.089, -0.448], [3.106, 0.014, -0.448], [3.106, 8.062, -0.448], [3.106, 4.988, -0.448], [3.106, 3.089, -0.448], [4.659, 7.475, 0.448], [4.659, 5.576, 0.448], [4.659, 2.501, 0.448], [4.659, 0.602, 0.448], [1.553, 7.475, 0.448], [1.553, 5.576, 0.448], [1.553, 2.501, 0.448], [1.553, 0.602, 0.448], [1.553, 0.014, 2.242], [1.553, 8.062, 2.242], [1.553, 4.988, 2.242], [1.553, 3.089, 2.242], [4.659, 0.014, 2.242], [4.659, 8.062, 2.242], [4.659, 4.988, 2.242], [4.659, 3.089, 2.242], [6.212, 7.475, 3.138], [6.212, 5.576, 3.138], [6.212, 2.501, 3.138], [6.212, 0.602, 3.138], [3.106, 7.475, 3.138], [3.106, 5.576, 3.138], [3.106, 2.501, 3.138], [3.106, 0.602, 3.138], [3.106, 0.014, 4.931], [3.106, 8.062, 4.931], [3.106, 4.988, 4.931], [3.106, 3.089, 4.931], [6.212, 0.014, 4.931], [6.212, 8.062, 4.931], [6.212, 4.988, 4.931], [6.212, 3.089, 4.931], [1.549, 7.47, 5.824], [1.549, 5.574, 5.849], [1.543, 2.503, 5.815], [1.55, 0.603, 5.827], [4.663, 7.47, 5.824], [4.662, 5.574, 5.849], [4.669, 2.502, 5.815], [4.661, 0.603, 5.827], [1.542, 9.951, 7.588], [4.671, 9.951, 7.588], [1.546, 4.985, 7.629], [4.667, 4.985, 7.629], [1.528, 3.09, 7.627], [4.686, 3.09, 7.627], [1.539, 8.052, 7.649], [4.675, 8.051, 7.649], [3.107, 2.492, 8.424], [3.106, 0.598, 8.457], [6.212, 0.623, 8.503], [3.106, 5.58, 8.524], [3.107, 7.459, 8.506], [0.001, 7.448, 8.56], [0.001, 2.516, 8.564], [0.001, 5.542, 8.597], [3.109, 3.098, 10.167], [3.107, 9.928, 10.189], [0.002, 9.982, 10.244], [3.108, 4.989, 10.288], [3.108, 8.063, 10.32], [0.002, 4.979, 10.401], [0.002, 8.085, 10.402], [0.003, 3.046, 10.565], [4.642, 0.49, 11.221], [1.571, 0.492, 11.221], [4.474, 2.424, 11.253], [1.743, 2.425, 11.254], [1.592, 7.558, 11.296], [4.624, 7.558, 11.296], [4.65, 5.637, 11.318], [1.564, 5.638, 11.318], [3.107, 0.148, 12.952], [3.112, 5.553, 13.019], [0.001, 9.692, 13.047], [0.006, 5.986, 13.175], [3.111, 2.842, 13.418], [6.212, 2.91, 13.468], [1.614, 7.871, 14.157], [4.593, 7.87, 14.158], [1.518, 1.236, 14.928], [4.693, 1.237, 14.929], [1.53, 4.45, 14.969], [4.682, 4.451, 14.973], [3.106, 9.417, 16.262], [3.106, 6.248, 16.272], [0.001, 9.368, 16.282], [0.001, 6.262, 16.334], [3.107, 2.83, 16.503], [0.001, 2.83, 16.579], [1.567, 7.835, 17.958], [1.558, 4.579, 18.005], [1.555, 1.098, 18.023], [4.644, 7.834, 17.958], [4.654, 4.579, 18.005], [4.655, 1.098, 18.023], [-0.001, 6.174, 19.588], [0.0, 2.827, 19.643], [-0.0, 9.473, 19.621], [3.105, 6.175, 19.58], [3.106, 2.827, 19.619], [3.106, 9.476, 19.622], [1.552, 7.862, 21.205], [1.554, 4.47, 21.168], [1.554, 1.173, 21.293], [4.658, 7.862, 21.205], [4.656, 4.47, 21.168], [4.658, 1.173, 21.293]]}, "structure_relaxed_in_r2scan": {"lattice_angstrom": [[6.212, 0.0, 0.0], [0.0, 9.947, 0.0], [1.552, -3.892, 38.794]], "species": ["Sc", "Sc", "Sc", "Sc", "Sc", "Sc", "Ir", "Ir", "Ir", "Ir", "Ir", "Ir", "Sc", "Sc", "Sc", "Sc", "Sc", "Sc", "N", "N", "Al", "Al", "N", "N", "N", "N", "N", "N", "Al", "Al", "Al", "Al", "Al", "Al", "Al", "Al", "N", "N", "N", "N", "N", "N", "N", "N", "Al", "Al", "Al", "Al", "Al", "N", "Al", "N", "Al", "N", "Al", "N", "Al", "N", "Al", "N", "Al", "N", "Al", "N", "Al", "N", "Al", "N", "Al", "N", "Al", "N", "Al", "N", "Al", "N", "Al", "N", "Al", "N", "Al", "N", "Al", "N", "Al", "N", "Al", "N", "Al", "N", "Al", "N", "Al", "N", "Al", "N", "Al", "N", "Al", "N", "Al", "N", "Al", "N", "Al", "N", "Al", "N", "Al", "N", "Al", "N", "Al", "N", "Al", "N", "Al", "N", "Al", "N", "Al", "N", "Al", "N", "Al", "N", "Al", "N", "Al", "Al", "Al", "Al", "N", "N", "N", "N", "Al", "N", "N", "N", "Al", "Al", "Al", "N", "N", "Al", "Al", "Al", "N", "Al", "N", "N", "N", "N", "Al", "Al", "Al", "Al", "N", "N", "Sc", "Sc", "Sc", "Sc", "Ir", "Sc", "Ir", "Ir", "Ir", "Ir", "Ir", "Ir", "Sc", "Sc", "Sc", "Sc", "Sc", "Sc", "Ir", "Ir", "Ir", "Ir", "Ir", "Ir", "Sc", "Sc", "Sc", "Sc", "Sc", "Sc", "Ir", "Ir", "Ir", "Ir", "Ir", "Ir"], "cartesian_positions_angstrom": [[4.66, 0.124, -16.02], [1.554, 0.12, -16.014], [1.554, 6.753, -15.963], [4.66, 6.748, -15.948], [1.554, 3.42, -15.944], [4.66, 3.42, -15.949], [3.113, 8.52, -14.482], [-0.005, 8.52, -14.482], [3.106, 1.618, -14.409], [0.001, 1.618, -14.409], [3.106, 5.154, -14.1], [0.001, 5.154, -14.1], [1.554, 3.111, -12.927], [4.66, 3.113, -12.928], [1.554, 7.148, -12.876], [4.66, 7.144, -12.872], [-0.0, 10.018, -11.722], [3.107, 10.018, -11.722], [3.106, 7.897, -11.24], [6.213, 7.897, -11.24], [3.107, 5.019, -11.264], [-0.0, 5.019, -11.264], [3.106, 3.098, -11.17], [6.212, 3.098, -11.17], [1.553, 0.592, -10.411], [4.659, 0.592, -10.411], [1.553, 5.581, -10.34], [4.659, 5.582, -10.339], [1.553, 2.467, -10.239], [4.659, 2.468, -10.239], [4.659, 7.492, -10.223], [1.553, 7.492, -10.223], [1.553, 9.972, -8.592], [4.659, 9.972, -8.592], [1.553, 4.981, -8.534], [4.659, 4.981, -8.534], [1.553, 3.086, -8.485], [4.659, 3.086, -8.485], [4.659, 8.08, -8.479], [1.553, 8.079, -8.479], [3.106, 0.601, -7.655], [0.0, 0.601, -7.655], [0.0, 5.58, -7.636], [3.106, 5.58, -7.636], [6.212, 2.491, -7.602], [6.212, 7.482, -7.6], [3.106, 7.482, -7.6], [3.106, 2.491, -7.602], [3.106, 0.017, -5.844], [3.106, 8.065, -5.821], [3.106, 4.989, -5.831], [3.106, 3.09, -5.824], [6.212, 0.017, -5.845], [6.212, 8.065, -5.821], [6.212, 4.989, -5.831], [6.212, 3.09, -5.824], [1.553, 7.475, -4.931], [1.553, 5.576, -4.931], [1.553, 2.501, -4.931], [1.553, 0.602, -4.931], [4.659, 7.475, -4.931], [4.659, 5.576, -4.931], [4.659, 2.501, -4.931], [4.659, 0.602, -4.931], [4.659, 0.014, -3.138], [4.659, 8.062, -3.138], [4.659, 4.988, -3.138], [4.659, 3.089, -3.138], [1.553, 0.014, -3.138], [1.553, 8.062, -3.138], [1.553, 4.988, -3.138], [1.553, 3.089, -3.138], [3.106, 7.475, -2.242], [3.106, 5.576, -2.242], [3.106, 2.501, -2.242], [3.106, 0.602, -2.242], [6.212, 7.475, -2.242], [6.212, 5.576, -2.242], [6.212, 2.501, -2.242], [6.212, 0.602, -2.242], [6.212, 0.014, -0.448], [6.212, 8.062, -0.448], [6.212, 4.988, -0.448], [6.212, 3.089, -0.448], [3.106, 0.014, -0.448], [3.106, 8.062, -0.448], [3.106, 4.988, -0.448], [3.106, 3.089, -0.448], [4.659, 7.475, 0.448], [4.659, 5.576, 0.448], [4.659, 2.501, 0.448], [4.659, 0.602, 0.448], [1.553, 7.475, 0.448], [1.553, 5.576, 0.448], [1.553, 2.501, 0.448], [1.553, 0.602, 0.448], [1.553, 0.014, 2.242], [1.553, 8.062, 2.242], [1.553, 4.988, 2.242], [1.553, 3.089, 2.242], [4.659, 0.014, 2.242], [4.659, 8.062, 2.242], [4.659, 4.988, 2.242], [4.659, 3.089, 2.242], [6.212, 7.475, 3.138], [6.212, 5.576, 3.138], [6.212, 2.501, 3.138], [6.212, 0.602, 3.138], [3.106, 7.475, 3.138], [3.106, 5.576, 3.138], [3.106, 2.501, 3.138], [3.106, 0.602, 3.138], [3.106, 0.014, 4.931], [3.106, 8.062, 4.931], [3.106, 4.988, 4.931], [3.106, 3.089, 4.931], [6.212, 0.014, 4.931], [6.212, 8.062, 4.931], [6.212, 4.988, 4.931], [6.212, 3.089, 4.931], [1.549, 7.472, 5.838], [1.55, 5.576, 5.84], [1.541, 2.504, 5.826], [1.55, 0.603, 5.819], [4.663, 7.472, 5.838], [4.662, 5.576, 5.84], [4.671, 2.504, 5.826], [4.662, 0.603, 5.819], [1.54, 9.957, 7.597], [4.672, 9.957, 7.597], [1.546, 4.988, 7.636], [4.666, 4.988, 7.636], [1.523, 3.094, 7.618], [4.689, 3.094, 7.618], [1.538, 8.056, 7.648], [4.674, 8.056, 7.648], [3.106, 2.496, 8.426], [3.106, 0.601, 8.444], [6.212, 0.627, 8.496], [3.106, 5.588, 8.513], [3.106, 7.466, 8.529], [0.0, 7.455, 8.586], [0.0, 2.524, 8.596], [0.0, 5.548, 8.583], [3.106, 3.111, 10.139], [3.106, 9.94, 10.194], [0.0, 9.99, 10.256], [3.106, 4.992, 10.293], [3.106, 8.074, 10.319], [0.0, 4.989, 10.407], [0.0, 8.095, 10.399], [0.0, 3.061, 10.542], [4.641, 0.515, 11.187], [1.571, 0.515, 11.187], [4.456, 2.436, 11.264], [1.756, 2.436, 11.264], [1.589, 7.573, 11.315], [4.622, 7.573, 11.315], [4.648, 5.656, 11.286], [1.564, 5.656, 11.286], [3.106, 0.175, 12.952], [3.106, 5.541, 13.006], [0.0, 9.686, 13.062], [0.0, 5.99, 13.18], [3.106, 2.88, 13.362], [6.212, 2.916, 13.482], [1.614, 7.878, 14.222], [4.598, 7.878, 14.221], [1.527, 1.203, 14.892], [4.685, 1.203, 14.892], [1.529, 4.505, 14.938], [4.683, 4.505, 14.938], [3.106, 9.428, 16.283], [3.106, 6.263, 16.281], [0.0, 9.392, 16.289], [0.0, 6.281, 16.334], [3.106, 2.842, 16.44], [0.0, 2.841, 16.553], [1.564, 7.842, 17.958], [1.555, 4.571, 17.988], [1.555, 1.134, 17.999], [4.649, 7.842, 17.958], [4.657, 4.571, 17.988], [4.657, 1.134, 17.999], [0.0, 6.184, 19.577], [0.0, 2.844, 19.638], [0.0, 9.481, 19.597], [3.106, 6.178, 19.573], [3.106, 2.85, 19.584], [3.106, 9.488, 19.602], [1.552, 7.846, 21.182], [1.554, 4.503, 21.16], [1.555, 1.184, 21.245], [4.66, 7.846, 21.182], [4.658, 4.503, 21.16], [4.657, 1.184, 21.245]]}}], "notes_on_the_results": {"notes": ["the search could add or remove atoms at the chemical potentials given, as if from a reservoir, and the interface energy includes what that gained; had the two crystals been their only source, with pure elements left over, the same cells would give 2.65 J/m², or less if those elements reacted in turn"]}, "run_times": ["structure search with the learned potential PET-MAD (196 atoms): 729 s on 16 vCPUs (AMD EPYC).", "r²SCAN relaxation in our DFT code (196 atoms): 232 s on 16 vCPUs (AMD EPYC).", "r²SCAN single point in our DFT code (196 atoms): 1,385 s on 16 vCPUs (Intel Xeon)."]}